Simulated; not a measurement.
{"formula": "Cs2TcBrCl5", "space_group": "I4mm", "property": "magnetic ground state among collinear orders", "method": {"name": "r²SCAN+rVV10", "program": "dft", "known_error": "On insulators without a U in our tests, it told rightly whether a magnet has a net moment or is an antiferromagnet in 124 of 135, missed measured ordered moments by 0.4 μB on average, and gave an order to 9 of 22 that really have none. Its competing phases and elements may have used any of our builds. Put on one zero, their energies agreed within 0.13 meV per atom in nine of ten, but about one magnetic run in fifty ended in another state."}, "notes": ["The moments are spins alone, and a site's is that within a sphere whose radius is about 0.4 of its atom's shortest bond. That holds only a third to three quarters of a 4d or 5d ion's spin.", "A label such as Cl1 counts that element's sites, in the structure's order.", "Without a U, the gap in r²SCAN+rVV10 of a compound with moments on an open d shell can be several times too narrow."], "caution": "Some of these results are doubtful; see the notes after them.", "values": {"magnetic_order": "antiferromagnetic", "kind_of_order_is_decided_in_this_method": true, "net_moment_μB_per_formula_unit": 0.0, "site_moments_μB": {"Tc": [2.07, -2.07], "Cl1": [0.05, -0.05], "Cl2": [0.05, -0.05]}, "list_of_orders": [{"order": "the ground state's order (spins opposed in all of the Tc–Tc pairs at 7.22 Å and none at 7.30 Å)", "energy_meV_per_magnetic_atom": -6.7}, {"order": "spins opposed in half of the Tc–Tc pairs at 7.22 Å and all at 7.30 Å", "energy_meV_per_magnetic_atom": -5.3}, {"order": "spins opposed in half of the Tc–Tc pairs at 7.22 Å and half at 7.30 Å", "energy_meV_per_magnetic_atom": -4.4}, {"order": "parallel spins", "energy_meV_per_magnetic_atom": 0}]}, "structure": {"cell": {"a": 7.302, "c": 10.1}, "sites": [["Cs", "4b", 0, 0.5, 0], ["Tc", "2a", 0, 0, 0.2505], ["Br", "2a", 0, 0, 0.0011], ["Cl", "2a", 0, 0, 0.4852], ["Cl", "8c", 0.2294, 0.2294, 0.2498]], "relaxed_in": "r²SCAN+rVV10", "starting_structure": "a calculated one from the Alexandria database"}, "ground_state": {"method": "r²SCAN+rVV10", "program": "dft", "energy_above_hull_meV_per_atom": 2}, "notes_on_the_results": {"notes": ["By their coarse meshes of k-points, the list's energies can be several meV off.", "Spins are opposed in all of the Tc–Tc pairs at 7.22 Å and in none at 7.30 Å. The spins form alternating (001) layers, 5.1 Å apart. With its spins parallel, the net moment is 3.00 μB per formula unit, which counts the spin outside the spheres too.", "This is the lowest state found from five collinear starts. The list's distances and energies, per Tc, are from rougher runs with fewer k-points, on the structure relaxed from parallel spins. With the full k-points, and relaxed only where that promised a gain, this state lies 6.7 meV per Tc below parallel spins. Relaxing this order promised next to no gain, so its structure is the one to which the parallel start relaxed. The list leaves out the state without moments, which lies at +1642."]}}